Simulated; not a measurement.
{"formula": "Ti", "space_group": "R-3m", "property": "relaxed structure and formation energy", "method": {"name": "r²SCAN", "program": "dft", "known_error": "On elements in our tests, it missed measured volumes by 1.5% on average. Its competing phases and elements may have used any of our builds. Put on one zero, their energies agreed within 0.13 meV per atom in nine of ten, but about one magnetic run in fifty ended in another state."}, "notes": ["A learned potential took the relaxation's first steps, and DFT finished it. No distortion of lower symmetry was looked for, except any that an order of spins or orbitals brings, so the crystal may be unstable against one.", "The hull is built from a list of measured and predicted phases of these elements, in the same method. Most of those were relaxed by a learned potential and then loosely by DFT, which in a few left the potential's cell as it was.", "In our tests the cohesive energies of 22 transition metals missed by 0.4 eV per atom on average, and a compound carries its elements' errors in proportion.", "The states at the Fermi level are averaged over about 0.1 eV.", "A label such as Ti1 counts that element's sites, in the structure's order."], "structure": {"cell": {"a": 2.927, "c": 21.057}, "sites": [["Ti", "3a", 0, 0, 0], ["Ti", "6c", 0, 0, 0.2229]], "relaxed_in": "r²SCAN", "before_relaxation": {"source": "a calculated one from the Open Quantum Materials Database", "space_group": "R-3m", "cell": {"a": 2.907, "c": 20.958}, "sites": [["Ti", "3a", 0, 0, 0], ["Ti", "6c", 0, 0, 0.2223]]}}, "values": {"formation_energy_eV_per_atom": 0.044, "energy_above_hull_meV_per_atom": 49, "cohesive_energy_eV_per_atom": 4.64, "band_gap_eV": 0.0, "states_at_fermi_level_per_eV_per_atom": 1.03, "unenhanced_sommerfeld_coefficient_mJ_per_K2_per_mol_of_atoms": 2.43, "density_g_per_cm3": 4.58, "volume_Å3_per_atom": 17.36, "magnetic_order": "none", "dimensions_of_bonding": 3, "is_polar": false, "nearest_neighbours_Å": {"Ti–Ti": 2.87}, "neighbours": {"Ti1": "12 Ti (6 at 2.87 and 6 at 2.93 Å) [cuboctahedron]", "Ti2": "12 Ti (3 at 2.87, 3 at 2.91 and 6 at 2.93 Å) [anticuboctahedron]"}}, "measured": ["Measured on Ti (P63/mmc): Sommerfeld coefficient 3.24 mJ/(K²·mol of atoms) (normal state, low-temperature specific heat).", "Measured on Ti (P63/mmc): Sommerfeld coefficient 3.35 mJ/(K²·mol of atoms) (normal state, low-temperature heat capacity).", "Measured on Ti (α, A3, P63/mmc): Sommerfeld coefficient 3.3 mJ/(K²·mol of atoms).", "Measured on Ti (hexagonal): band gap 0 eV (a metal, no gap).", "Measured on Ti (P63/mmc): band gap 0 eV (a metal, no gap).", "Measured on Ti (P63/mmc): cohesive energy 470 kJ/mol, or 4.87 eV per atom (heat of atomisation).", "Measured on Ti (P63/mmc): cohesive energy 4.86 eV per atom (0 K).", "Measured on Ti (P63/mmc): cohesive energy 112 kcal/mol (298 K).", "Measured on Ti (α, hexagonal, P63/mmc): density 4.5 g/cm³.", "Measured on Ti (P63/mmc): density 4.5 g/cm³ (wire).", "Measured on Ti (α (hcp), P63/mmc): density 4.54 g/cm³ (293 K).", "Measured on Ti (P63/mmc): volume 17.64 Å³/atom (diffraction).", "Measured on Ti (P63/mmc): volume 17.66 Å³/atom (diffraction)."], "notes_on_the_results": {"notes": ["The formation energy is relative to ω-Ti (lower in r²SCAN than its usual form).", "The crystal lies 49 meV per atom above another structure of this formula, one from the Materials Project in space group P6/mmm. That structure has a formation energy of −0.006 eV per atom and 17.2 Å³ per atom, and is listed with 3 atoms in its primitive cell. On its own mesh of k-points, that structure's gap is zero in r²SCAN. The Materials Project or the COD lists a sample in that space group.", "No lower state came from starting with parallel or opposed spins."]}, "run_times": {"relaxation_and_ground_state": ["The learned potential PET-MAD, first guess at the structure, which DFT may not use (3 atoms): 9 s on 4 vCPUs (AMD EPYC).", "r²SCAN single point, 7 runs: from 3 s (3 atoms, 784 k-points, light settings) to 9 s (6 atoms, 392 k-points, spin-polarised, light settings) on 4 vCPUs (AMD EPYC), summing to 43 s.", "r²SCAN relaxation (3 atoms, 784 k-points, 6 steps): 12 s on 4 vCPUs (AMD EPYC).", "r²SCAN relaxation (3 atoms, 5,488 k-points, 5 steps): 10 s on 16 vCPUs (AMD EPYC).", "r²SCAN single point with band energies (3 atoms, 1,024 k-points, bands at 522 k-points): 10 s on 4 vCPUs (AMD EPYC).", "Together these used 7.6 vCPU-minutes."]}}